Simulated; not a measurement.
{"formula": "ScAg2", "space_group": "I4/mmm", "property": "Raman spectrum", "method": {"name": "harmonic modes at Γ, from force constants by perturbation theory in r²SCAN", "program": "The DFT code, with our own scripts for the modes and their symmetries", "known_error": "In our tests on 8 metals, half of 23 measured Raman lines were met within 2.1%, but three were 13 to 15% off."}, "notes": ["The lines' areas aren't calculated.", "The k-points can move a metal's low modes far: in our tests a denser mesh raised one by half in one metal, and made a large imaginary one real in another."], "caution": "Some of these results are doubtful; see the notes after them.", "values": {"lines_allowed_by_symmetry": 2, "strongest_line_cm-1": null, "strongest_line_percent_of_area": null, "strongest_line_efficiency_1e-9_per_cm_per_sr": null, "total_efficiency_1e-9_per_cm_per_sr": null, "lines": [{"frequency_cm-1": 124, "symmetry": "Eg", "kinetic_energy_and_motion": "Ag 100%"}, {"frequency_cm-1": 144, "symmetry": "A1g", "kinetic_energy_and_motion": "Ag 100%"}], "optical_modes_by_where_symmetry_allows_them": {"Raman": "A1g + Eg", "infrared": "A2u + Eu"}}, "structure": {"cell": {"a": 3.535, "c": 8.911}, "sites": [["Sc", "2a", 0, 0, 0], ["Ag", "4e", 0, 0, 0.3331]], "relaxed_in": "r²SCAN", "starting_structure": "a calculated one from the Materials Project"}, "ground_state": {"method": "r²SCAN", "program": "dft", "energy_above_hull_meV_per_atom": 0, "magnetic_order": "none"}, "notes_on_the_results": {"notes": ["In r²SCAN the crystal has no gap, so any laser would be in resonance.", "A separate calculation of its harmonic spectrum, by frozen waves, found no imaginary mode at its own wavevectors."]}, "run_times": {"this_property": ["r²SCAN DFPT Γ-point phonons with their ground state (3 atoms, 4,000 k-points): 5.0 min on 16 vCPUs (Intel Xeon)."]}}